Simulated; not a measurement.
{"formula": "Ga3AlP4", "space_group": "P-43m", "property": "surface energy and band edges", "of": {"face": "(1 1 0)", "terminations": ["Ga2P2, with GaAlP2 at 1.93 Å beneath it as cut", "GaAlP2, with Ga2P2 at 1.93 Å beneath it as cut"]}, "method": {"name": "r²SCAN on a slab, with HSE06 for the band edges that are marked so", "program": "dft", "known_error": "In our tests on ten faces, ionisation energies were on average 0.4 eV off in HSE06 and 0.8 in r²SCAN, and up to 1.1 and 1.7 too low (MgO), and seven faces' affinities 0.3 and 0.4 eV off on average, and up to 0.9 and 1.2; the surface energy is untested."}, "notes": ["The band edges are the crystal's own, and leave out the face's states in the gap, which either side may hold.", "The cut breaks 7.1 Ga–P (2.36 Å) and 2.4 Al–P (2.36 Å) bonds per nm², for the two new faces together.", "The slab's two sides differ, so its energy and stress are their means, and any pair of numbers is in the order of the terminations.", "The slab is bare and stoichiometric. A learned potential (PET-OMat) chose its cut and starting positions, from which r²SCAN relaxed it, with its middle held. A reconstruction may have been missed.", "The remaining notes are on the crystal's structure and ground state.", "The gap in r²SCAN is typically 20 to 30% too narrow, by our tests."], "values": {"mean_surface_energy_J_per_m2": 0.95, "ionisation_energy_eV": [5.68, 5.61], "electron_affinity_eV": [3.8, 3.73], "ionisation_energy_hse06_eV": [5.91, 5.85], "electron_affinity_hse06_eV": [3.62, 3.56], "empty_surface_states_below_conduction_bottom_eV": 0.46, "mean_tensile_surface_stress_averaged_over_directions_N_per_m": 0.6, "outer_atoms_move_out_from_slab_middle_A": [{"P": 0.18, "Ga": -0.43}, {"Ga": -0.41, "Al": -0.41, "P": 0.19}]}, "structure": {"cell": {"a": 5.46}, "sites": [["Ga", "3c", 0, 0.5, 0.5], ["Al", "1a", 0, 0, 0], ["P", "4e", 0.25, 0.25, 0.25]], "relaxed_in": "r²SCAN", "starting_structure": "an ordered model of a disordered alloy, made by putting other elements into a structure from the Materials Project or the Crystallography Open Database and relaxing it with the learned potential PET-OMat", "slab": {"atoms": 40, "thickness_A": 19.3, "surface_cell": {"a": 5.46, "b": 7.72, "gamma": 90.0}}}, "ground_state": {"method": "r²SCAN", "program": "dft", "energy_above_hull_meV_per_atom": 3, "magnetic_order": "none"}, "run_times": {"this_property": ["The learned potential PET-OMat, first guess at the structure, which DFT may not use (8 atoms): 8 s on 4 vCPUs (AMD EPYC).", "The learned potential PET-OMat, screening and relaxations of candidate slabs, 3 runs (at most 128 atoms): from 61 s (1 face) to 2.3 min (9 faces) on 16 vCPUs, summing to 4.5 min.", "r²SCAN single point, 5 runs (cell with vacuum): from 15 s (40 atoms, 12 k-points) to 60 s (128 atoms, 4 k-points) on 16 vCPUs (AMD EPYC), summing to 2.4 min.", "r²SCAN single point, 8 runs: from 6 s (8 atoms, 80 k-points) to 21 s (24 atoms, 12 k-points, cell with vacuum) on 4 vCPUs (AMD EPYC), summing to 1.8 min.", "r²SCAN relaxation in a fixed cell, 6 runs (cell with vacuum): from 8 s (24 atoms, 9 k-points, 4 steps) to 2.4 min (128 atoms, 4 k-points, 7 steps) on 16 vCPUs (AMD EPYC), summing to 4.3 min.", "r²SCAN single point with band energies, 3 runs (cell with vacuum): from 20 s (32 atoms, 16 k-points, bands at 20 k-points) to 3.2 min (128 atoms, 4 k-points, bands at 12 k-points) on 16 vCPUs (AMD EPYC), summing to 4.2 min.", "r²SCAN single point with band energies (8 atoms, 54 k-points, bands at 1 k-point): 5 s on 4 vCPUs (AMD EPYC).", "HSE06 single point with band energies (8 atoms, 54 k-points, bands at 2 k-points): 10 s on 16 vCPUs (AMD EPYC).", "HSE06 single point, 3 runs (cell with vacuum): from 1.7 min (24 atoms, 9 k-points) to 30 min (80 atoms, 2 k-points) on 16 vCPUs (AMD EPYC), summing to 34 min.", "Together these used 13 vCPU-hours.", "These runs were for 3 cuts of its faces together."]}}